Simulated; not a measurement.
{"formula": "BaCu2Zn3", "space_group": "Cmcm", "property": "relaxed structure and formation energy", "method": {"name": "r²SCAN", "program": "dft", "known_error": "On alloys and other crystals with few anions or none in our tests, it missed measured formation enthalpies by 0.05 eV per atom and volumes by 1.5% on average. Its competing phases and elements may have used any of our builds. Put on one zero, their energies agreed within 0.13 meV per atom in nine of ten, but about one magnetic run in fifty ended in another state."}, "notes": ["A learned potential took the relaxation's first steps, and DFT finished it. No distortion of lower symmetry was looked for, except any that an order of spins or orbitals brings, so the crystal may be unstable against one.", "The hull is built from a list of measured and predicted phases of these elements, in the same method. Most of those were relaxed by a learned potential and then loosely by DFT, which in a few left the potential's cell as it was.", "In our tests the cohesive energies of 22 transition metals missed by 0.4 eV per atom on average, and a compound carries its elements' errors in proportion.", "The states at the Fermi level are averaged over about 0.1 eV.", "A label such as Zn1 counts that element's sites, in the structure's order.", "The formation energy is relative to bcc Ba, fcc Cu and hcp Zn.", "Our list of phases has no other structure of this formula, so none was compared."], "structure": {"cell": {"a": 10.556, "b": 8.101, "c": 5.191}, "sites": [["Ba", "4c", 0, 0.1586, 0.25], ["Cu", "8e", 0.2995, 0, 0], ["Zn", "4c", 0, 0.5738, 0.25], ["Zn", "8g", 0.1994, 0.7696, 0.25]], "relaxed_in": "r²SCAN", "before_relaxation": {"source": "a calculated one from the Alexandria database", "space_group": "Cmcm", "cell": {"a": 10.66, "b": 8.208, "c": 5.294}, "sites": [["Ba", "4c", 0, 0.1623, 0.25], ["Cu", "8e", 0.2987, 0, 0], ["Zn", "4c", 0, 0.5722, 0.25], ["Zn", "8g", 0.1976, 0.7715, 0.25]]}}, "values": {"formation_energy_eV_per_atom": -0.19, "energy_above_hull_meV_per_atom": 0, "cohesive_energy_eV_per_atom": 2.56, "band_gap_eV": 0.0, "states_at_fermi_level_per_eV_per_atom": 0.48, "unenhanced_sommerfeld_coefficient_mJ_per_K2_per_mol_of_atoms": 1.12, "density_g_per_cm3": 6.89, "volume_Å3_per_atom": 18.5, "magnetic_order": "none", "dimensions_of_bonding": 3, "is_polar": false, "nearest_neighbours_Å": {"Cu–Zn": 2.51, "Ba–Zn": 3.3}, "neighbours": {"Ba": "11 Zn at 3.30 to 3.79 Å, 8 Cu (4 at 3.65 and 4 at 3.72 Å) and 2 Ba at 3.65 Å", "Cu": "6 Zn (2 at 2.51, 2 at 2.54 and 2 at 2.55 Å), 2 Cu at 2.60 Å and 4 Ba (2 at 3.65 and 2 at 3.72 Å)", "Zn1": "4 Cu at 2.55 Å, 4 Zn (2 at 2.64 and 2 at 2.86 Å) and 3 Ba (1 at 3.36 and 2 at 3.38 Å)", "Zn2": "4 Cu (2 at 2.51 and 2 at 2.54 Å), 3 Zn (1 at 2.64 and 2 at 2.82 Å) and 4 Ba (1 at 3.30, 2 at 3.39 and 1 at 3.79 Å)"}, "lowest_mixture_of_other_formulas": [{"formula": "BaCu3Zn2", "space_group": "Cmcm", "share_of_atoms": 0.667, "formation_energy_eV_per_atom": -0.133, "structure_is_from": "Alexandria"}, {"formula": "BaZn5", "space_group": "Cmcm", "share_of_atoms": 0.333, "formation_energy_eV_per_atom": -0.26, "structure_is_from": "the Materials Project"}], "energy_above_that_mixture_meV_per_atom": -14}, "notes_on_the_results": {"notes": ["The relaxed crystal is itself among the listed phases, one from Alexandria.", "No lower state came from starting with parallel spins."]}, "run_times": {"relaxation_and_ground_state": ["The learned potential PET-MAD, first guess at the structure, which DFT may not use (12 atoms): 10 s on 4 vCPUs (Intel Xeon).", "r²SCAN single point, 5 runs (12 atoms): from 15 s (180 k-points, spin-polarised, light settings) to 35 s (384 k-points) on 4 vCPUs, summing to 2.0 min.", "r²SCAN relaxation (12 atoms, 192 k-points, 4 steps): 13 s on 16 vCPUs (AMD EPYC).", "r²SCAN relaxation (12 atoms, 384 k-points, 4 steps): 4 s on one H100 GPU.", "r²SCAN single point with band energies (12 atoms, 200 k-points, bands at 180 k-points): 31 s on 4 vCPUs (AMD EPYC 9R45).", "Together these used 14 vCPU-minutes and 4 s of an H100."]}}